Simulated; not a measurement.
{"formula": "C10H12FeN6O2PdS4", "space_group": "P-1", "property": "surface energy and band edges", "of": {"face": "(1 0 -1)", "terminations": ["N (out of CHN), with half a plane of H at 0.62 Å, half a plane of C at 0.97 Å, H at 1.26 Å, C at 1.50 Å, H (out of CHN) at 1.78 Å, HS at 2.35 Å and O at 2.61 Å beneath it as cut", "H, with CN (out of CHN) at 0.72 Å, N at 0.87 Å, 2 H at 1.34 Å, half a plane of C at 1.45 Å, 2 C at 1.72 Å, half a plane of H at 1.87 Å, H at 1.99 Å, C at 2.23 Å, N at 2.32 Å, CH (out of CHN) at 2.49 Å and HS at 3.08 Å beneath it as cut"]}, "method": {"name": "r²SCAN+rVV10 on a slab, with HSE06 for the band edges that are marked so", "program": "dft", "known_error": "Magnets with a gap are untested, and on ten faces of other crystals ionisation energies were on average 0.8 eV too low in r²SCAN and 0.4 eV off in HSE06, and up to 1.7 and 1.1 too low."}, "notes": ["The slab was started in the crystal's magnetic order, and no other was tried at the face.", "Layers, chains or molecules can stay where the learned potential left them, with forces under the limit, so the outer atoms' moves are unsure.", "The moments are sizes, for each element's outermost atoms, however deep those lie. Each is within a sphere whose radius is about 0.4 of its atom's shortest bond, so a change in that bond at the face changes the value by that alone.", "The cut isn't flat, but goes round some atoms.", "The slab's two sides differ, so its energy and stress are their means, and any pair of numbers is in the order of the terminations.", "The slab's atoms weren't shaken in DFT, so any distortion that orders the orbitals at the face may have been missed. In our tests with a U on six faces whose ions have a choice of orbitals, shaking lowered two surface energies, by 12 and 23%.", "The slab is bare and stoichiometric. A learned potential (PET-OMat) chose its cut and starting positions, from which r²SCAN+rVV10 relaxed it, with its middle held. A reconstruction may have been missed.", "The remaining notes are on the crystal's structure and ground state.", "Without a U, the gap in r²SCAN+rVV10 of a compound with moments on an open d shell can be several times too narrow.", "r²SCAN+rVV10 can choose the wrong magnetic order, or give one to a crystal that really has none."], "caution": "Some of these results are doubtful; see the notes after them.", "structure": {"cell": {"a": 7.306, "b": 7.803, "c": 8.214, "alpha": 90.89, "beta": 92.73, "gamma": 69.87}, "sites": [["Fe", "1a", 0, 0, 0], ["Pd", "1h", 0.5, 0.5, 0.5], ["C", "2i", 0.0147, 0.4263, 0.3509], ["C", "2i", 0.0167, 0.3245, 0.4888], ["C", "2i", 0.2853, 0.8932, 0.3241], ["C", "2i", 0.3004, 0.1841, 0.9176], ["C", "2i", 0.3597, 0.6885, 0.8396], ["O", "2i", 0.0967, 0.2095, 0.921], ["N", "2i", 0.0023, 0.3982, 0.6373], ["N", "2i", 0.1868, 0.9537, 0.2075], ["N", "2i", 0.2233, 0.8064, 0.884], ["H", "2i", 0.0267, 0.366, 0.2301], ["H", "2i", 0.0362, 0.2739, 0.8173], ["H", "2i", 0.0296, 0.1822, 0.4793], ["H", "2i", 0.3191, 0.314, 0.8929], ["H", "2i", 0.3664, 0.1345, 0.0369], ["H", "2i", 0.3701, 0.0851, 0.824], ["S", "2i", 0.4175, 0.8179, 0.4919], ["S", "2i", 0.4465, 0.4784, 0.2166]], "relaxed_in": "r²SCAN+rVV10", "starting_structure": "a measured one from the Crystallography Open Database", "slab": {"atoms": 216, "thickness_A": 16.1, "surface_cell": {"a": 11.78, "b": 14.6, "gamma": 108.4}}}, "values": {"mean_surface_energy_J_per_m2": 0.27, "ionisation_energy_eV": [4.84, 5.36], "electron_affinity_eV": [4.55, 5.06], "ionisation_energy_hse06_eV": [5.66, 6.18], "electron_affinity_hse06_eV": [4.27, 4.79], "mean_tensile_surface_stress_averaged_over_directions_N_per_m": 0.0, "outer_atoms_move_out_from_slab_middle_A": [{"N": -1.99}, {"H": -1.18}], "moment_within_spheres_of_topmost_atoms_μB": [{"Fe": 3.41}, {"Fe": 3.39}], "their_moment_within_spheres_in_the_crystal_μB": [{"Fe": 3.58}, {"Fe": 3.58}]}, "ground_state": {"method": "r²SCAN+rVV10", "program": "dft", "energy_above_hull_meV_per_atom": 281, "magnetic_order": "antiferromagnetic", "kind_of_order_is_decided_in_this_method": false}, "notes_on_the_results": {"notes": ["Relaxing moves H atoms by up to 3.5 Å, so the values are of a face that has rearranged, and may no longer end as it was cut.", "The surface energy isn't converged with thickness, or else the two slabs' spins or orbitals are in different states: a thinner slab gives 0.32 J/m².", "The cut breaks 2.5 Fe–N (2.06 Å) bonds per nm², besides 1.2 H···N (1.74 Å) hydrogen bonds, for the two new faces together.", "The remaining notes are on the crystal's structure and ground state.", "Its volume ends 5% smaller than in the measured structure from which it began. The calculation leaves out thermal and zero-point expansion.", "With one of its ions in another spin state, the crystal lies about as low, and the real one may be in that state."]}, "run_times": {"this_property": ["The learned potential PET-OMat, first guess at the structure, which DFT may not use (72 atoms): 42 s on 4 vCPUs (AMD EPYC).", "The learned potential PET-OMat, screening and relaxations of candidate slabs, 5 runs: from 10 s (at most 96 atoms) to 20 min (at most 200 atoms, 6 faces) on 16 vCPUs, summing to 41 min.", "r²SCAN+rVV10 single point, 16 runs (spin-polarised): from 40 s (72 atoms, 6 k-points, cell with vacuum) to 7.4 min (216 atoms, 9 k-points, cell with vacuum) on 16 vCPUs (AMD EPYC), summing to 45 min.", "r²SCAN+rVV10 relaxation in a fixed cell, 8 runs (spin-polarised, cell with vacuum): from 2.0 min (72 atoms, 8 k-points, 10 steps) to 26 min (216 atoms, 4 k-points, 35 steps) on 16 vCPUs (AMD EPYC), summing to 80 min.", "r²SCAN+rVV10 single point with band energies, 6 runs (spin-polarised): from 18 s (72 atoms, 12 k-points, bands at 1 k-point) to 12 min (216 atoms, 9 k-points, bands at 14 k-points, cell with vacuum) on 16 vCPUs (AMD EPYC), summing to 34 min.", "HSE06 single point with band energies (72 atoms, 8 k-points, bands at 2 k-points, spin-polarised): 99 s on 32 vCPUs (AMD EPYC).", "HSE06 single point, 3 runs (spin-polarised, cell with vacuum): from 6.2 min (72 atoms, 6 k-points) to 22 min (144 atoms, 4 k-points) on 16 vCPUs (AMD EPYC), summing to 45 min.", "Together these used 66 vCPU-hours.", "These runs were for 4 cuts of its faces together."]}}